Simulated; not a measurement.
{"formula": "Sb2Se3", "space_group": "Pnma", "property": "Mössbauer parameters", "of": {"nucleus": "121Sb"}, "method": {"name": "r²SCAN+rVV10", "program": "dft", "known_error": "In our tests its isomer shifts missed 16 measured ones by 0.5 mm/s on average, and its quadrupole couplings missed 83 measured ones of various elements, three of them Sb's, by 10% in the median."}, "notes": ["The parameters are for atoms at rest. The coupling is eQVzz, for a tabulated quadrupole moment Q of −543 mb (Stone, IAEA, INDC(NDS)-0833, 2021). A site's number counts its element's sites in the structure's order.", "The isomer shift is against InSb, from the density at the nucleus by a straight line that is fitted to measured shifts. In our tests that line put InSb itself at +0.47 mm/s, and not at zero. How well it ranks similar crystals hasn't been tested.", "Spin–orbit coupling is left out, which can move the gradients at and beside Sb. In our tests it moved some heavy elements' by next to nothing, and Bi's in Bi₂Se₃ by over half.", "The remaining notes are on the crystal's structure and ground state.", "Without spin–orbit coupling, a narrow gap in r²SCAN+rVV10 of a compound of Sb, Te, Hg or Tl can be too wide as well as too narrow."], "structure": {"cell": {"a": 12.01, "b": 3.989, "c": 11.599}, "sites": [["Sb", "4c", 0.0302, 0.25, 0.1708], ["Sb", "4c", 0.3551, 0.25, 0.9615], ["Se", "4c", 0.053, 0.25, 0.6287], ["Se", "4c", 0.2105, 0.25, 0.306], ["Se", "4c", 0.372, 0.25, 0.5541]], "relaxed_in": "r²SCAN+rVV10", "starting_structure": "a measured one from the Crystallography Open Database"}, "values": {"sites": {"Sb1": {"isomer_shift_mm_per_s": -5.89, "quadrupole_coupling_mm_per_s": 6.09, "Vzz_1e21_V_per_m2": -13.9, "asymmetry": 0.37, "Vzz_axis": "at 44° to its shortest bond (to Se)"}, "Sb2": {"isomer_shift_mm_per_s": -6.04, "quadrupole_coupling_mm_per_s": 7.63, "Vzz_1e21_V_per_m2": -17.4, "asymmetry": 0.04, "Vzz_axis": "at 15° to its shortest bond (to Se)"}}, "mean_isomer_shift_mm_per_s": -5.96}, "ground_state": {"method": "r²SCAN+rVV10", "program": "dft", "energy_above_hull_meV_per_atom": 0, "magnetic_order": "none"}, "notes_on_the_results": {"notes": ["By Löwdin's projections, Sb1's valence shell holds 1.89 s and 2.50 p electrons, of which the p orbital along the axis of Vzz holds 0.91 electrons, and the two across it 0.79 each on average; Sb2's valence shell holds 1.89 s and 2.51 p electrons, of which the p orbital along the axis of Vzz holds 0.91 electrons, and the two across it 0.80 each on average. These counts move charge from anions to cations, so they compare only between sites with like neighbours, and to about 0.03 electron. So small an imbalance says little about the gradient. In a few test crystals an s electron was worth about −19 mm/s of shift, and a p electron +1."]}, "run_times": {"this_property": ["r²SCAN+rVV10 single point with electric field gradients (20 atoms, 84 k-points): 10 s on 16 vCPUs (AMD EPYC).", "r²SCAN+rVV10 single point (20 atoms, 84 k-points): 16 s on 16 vCPUs (AMD EPYC).", "Together these used 6.9 vCPU-minutes."]}}